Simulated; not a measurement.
{"property": "capture of carriers at a defect's level", "host": "wurtzite AlN", "formula": "AlN", "space_group": "P6_3mc", "defect": "Li on a site of Al next to Ti on a site of Al", "symbol": "Li_Al–Ti_Al", "level": "(0/-1)", "series": ["Capture at the levels of Li_Al–Ti_Al in wurtzite AlN", "Capture at the (0/-1) level of Li_Al in wurtzite AlN, alone and with a neighbouring defect", "Capture at the (0/-1) level of Ti_Al in wurtzite AlN, alone and with a neighbouring defect"], "method": "Every value is calculated by DFT, and not measured, in our plane-wave PAW DFT code. Each is under its method's name: the screened hybrid HSE06; DD-r²SCAN, which is r²SCAN with a share of 1/ε∞ = 0.236 of unscreened exact exchange; the middle-range hybrid HISS; or plain r²SCAN, whose gap is too narrow. The cell has 160 sites, on r²SCAN's lattice, with one mean-value k-point and smooth cutoffs centred on 480 eV (HSE06 and HISS) and 510 eV (DD-r²SCAN and r²SCAN). Each charge's start came from a search of many sites, shapes and spins in r²SCAN and HSE06, on an earlier build. HSE06 relaxed those starts. To find two states that a downhill path joins, one charge's structure is then given the other charge and relaxed. Each method relaxed both states at those spins, and followed each along the line through the minima, with closed shells kept unpolarised. Lower electronic states were searched for at both minima's structures, and not at the other points. The points take a looser SCF tolerance than the default, which moved a test's energy by under 0.2 meV. Where the carrier leaves its orbital on the defect, the difference of the two curves is extended as a straight line. Levels have Kumagai and Oba's correction (Phys. Rev. B 89, 195205), and count from that method's own band edges. The ions beyond the cell are added, as a second vibration that a point charge displaces, to the relaxation energies, Huang–Rhys factors, light, barriers and cross-sections. Cross-sections follow Alkauskas, Yan and Van de Walle (Phys. Rev. B 90, 075202), on each method's anharmonic curves. All take HSE06's electron–phonon coupling with the bands within 26 meV of the edge, uncorrected for the cell's charge, and a point charge's Sommerfeld factor at HSE06's harmonic mean mass. That analysis is by our own code. There is no spin–orbit coupling, dispersion term, vibrational entropy or narrowing of the gap by vibrations.", "lab_check": {"result": "This kind missed most of the marks that were set before it was compared with measurements. Only its levels passed. The figures are HSE06's, mostly for Si, Ge and GaN, and no gate oxide or silicon nitride was checked.", "levels": "Passed in HSE06 and DD-r²SCAN, and missed in the other two. 55 of 57 were found, and missed by 0.13 eV on average (10% of the gap), and by up to 0.67. DD-r²SCAN's missed by 0.13, HISS's by 0.18 and r²SCAN's by 0.28. Differences within a host missed by 0.14 eV, which is 90% of their mean size, though those over 0.2 eV had the right sign in 93% of pairs. The only three in oxides (Ga₂O₃ and ZnO) were all about 0.4 eV too shallow (34 to 71% of their depth). HSE06's gaps of GaN and AlN are 8% too narrow, and the other hybrids' 5 to 16% too wide. Oxides' gaps may be further off.", "relaxation_energies": "Missed. 20 were too large by 0.17 eV on average (53% of the measured mean), as an offset and not a factor, and the other hybrids' were larger still. In GaN about 0.07 eV of that comes from how the measured ones are defined. Changes within a host were good to 28%, and those over 0.1 eV had the right sign in 96% of pairs. Ten phonon energies were 37% too low, largely as they leave out the ions beyond the cell.", "light": "Missed. All 16 energies were too low, by 0.45 eV on average (17%; DD-r²SCAN's missed by 12% and HISS's by 11%) and by up to 1.3 in ZnO, though changes over 0.2 eV within a host all had the right sign. Ten widths in GaN were within 11% on average, but their order was unreliable.", "cross_sections": "Missed badly. 30 of 44 got a value. The 16 that release under three times their relaxation energy were off by a median factor of 10, and by up to 10⁵. The other 14 were off by a median factor of about 6,000, and by up to 10¹⁰ or more, nearly all too low, as were all 7 at attractive centres.", "barriers": "Missed. The cross-sections' own had a value for only 11, which missed by 0.02 eV on average, or as much as their size. Of the 16 classical barriers on the curves, 8 were under 0.1 eV, and the rest were 0.12 to 2.3 eV. So a high barrier or a small cross-section here doesn't show that the real capture is slow."}, "known_error": "A random sample, of 69 levels of 25 defects, was repeated in HSE06 in a cell about twice as large, at one k-point. In gaps over 2 eV the levels moved by 0.3% of the gap on average, the relaxation energies by 1.5% of their mean and the barriers by 5% of theirs. In narrower gaps those were 1.3%, 7% and 27%, the last mostly in a few cases. Cross-sections typically moved under twofold, but at worst by over 10⁵ (in Ge). By the later, fuller set of those repeats, about one in nine distances between the minima, and one in seven Huang–Rhys factors, moved by 10% or more. Searching 26 crossings in all coordinates changed their barriers by about 20% of their mean, and lowered 5 by over 0.1 eV. In a small cell, VASP's HSE06 repeated 172 sums of the two relaxation energies to 0.3% of their mean in the wider gaps, and to 0.5% in the narrower. In one more it ended in another electronic state, and was 55% higher. A barrier that rests on an extended curve is rough. Searching 61 defects again, with three times the random moves, found a lower state at 7 of their 183 stable charges (4%).", "definitions": "Q is the mass-weighted distance along the straight line from the higher charge's minimum (x = 0) to the lower's (x = 1). A charge's relaxation energy is its energy at the other's structure above its own minimum. Its phonon energy is from the cell's curvature along Q about that minimum, and its Huang–Rhys factor counts the phonons in its relaxation. A barrier on the curves is the least classical energy at which the two states meet, with the carrier at its band's edge. Tunnelling or a crossing off the line can make a real activation energy far lower, and a repulsive centre's field adds to it. Marcus's is (released − λ)²/4λ, for the mean relaxation energy λ, where the two are within twofold. A capture is inverted if it releases more than the final charge's relaxation energy. Light's energies are vertical ones, between the level and that band's edge. They're given where they lie in the gap and both charges keep the carrier on the defect, and don't show that it glows. A width is at half height, for a Gaussian. It takes one vibration along the line for all those in the cell, and so is narrower than they would give wherever soft and stiff ones both take part. A cross-section is for direct capture by many phonons alone, into one final structure, and is the coefficient over √(3kT/m), with the density-of-states mass. It leaves out capture through excited or hydrogen-like states, other vibrations, Auger capture and light, so a real one can be far larger. The carrier is taken to be in its band, though many oxides trap holes by themselves. A host's atom between the sites, with an empty site beside it, has sometimes just swung aside by about 1 Å, with its bonds whole. A small v is a vacancy.", "band_gap_eV": {"HSE06": 5.59, "DD-r²SCAN": 6.65, "HISS": 6.62, "r²SCAN": 4.91}, "level_above_valence_band_eV": {"HSE06": 1.33, "DD-r²SCAN": 1.87, "HISS": 1.8, "r²SCAN": 0.87}, "distance_between_the_minima_u½Å": {"HSE06": 1.17, "DD-r²SCAN": 1.2, "HISS": 1.24, "r²SCAN": 1.01}, "longest_move_of_an_atom_Å": {"HSE06": 0.24, "DD-r²SCAN": 0.24, "HISS": 0.25, "r²SCAN": 0.2}, "part_of_each_relaxation_energy_from_ions_beyond_the_cell_eV": 0.2, "states": [{"charge": 0, "net_spin_μB": 1, "structure_in_HSE06": "One Ti lies on a 4-fold site of Al, with 4 N at 1.84 to 1.93 Å. One Li lies on a 4-fold site of Al, with 4 N at 1.94 to 2.35 Å. Those two atoms are 2.93 Å apart.", "relaxation_energy_eV": {"HSE06": 0.73, "DD-r²SCAN": 0.86, "HISS": 0.95, "r²SCAN": 0.52}, "phonon_energy_meV": {"HSE06": 59, "DD-r²SCAN": 62, "HISS": 63, "r²SCAN": 55}, "Huang_Rhys_factor": {"HSE06": 11.0, "DD-r²SCAN": 12.0, "HISS": 14.0, "r²SCAN": 7.6}}, {"charge": -1, "net_spin_μB": 0, "structure_in_HSE06": "One Ti lies on a 4-fold site of Al, with 4 N at 1.82 to 1.94 Å. One Li lies on a 4-fold site of Al, with 4 N at 2.00 to 2.11 Å. Those two atoms are 3.11 Å apart.", "relaxation_energy_eV": {"HSE06": 0.9, "DD-r²SCAN": 0.97, "HISS": 1.03, "r²SCAN": 0.73}, "phonon_energy_meV": {"HSE06": 69, "DD-r²SCAN": 70, "HISS": 71, "r²SCAN": 69}, "Huang_Rhys_factor": {"HSE06": 12.0, "DD-r²SCAN": 13.0, "HISS": 14.0, "r²SCAN": 9.5}}], "electron_capture": {"reaction": "Li_Al–Ti_Al(0) + e⁻ → Li_Al–Ti_Al(-1)", "centre": "neutral", "energy_released_eV": {"HSE06": 4.27, "DD-r²SCAN": 4.78, "HISS": 4.82, "r²SCAN": 4.04}, "barrier_on_the_curves_eV": {"HSE06": "over 2.5", "DD-r²SCAN": "over 2.5", "HISS": "over 2.5", "r²SCAN": "over 2.5"}, "Marcus's_barrier_eV": {"HSE06": "over 2.5", "DD-r²SCAN": "over 2.5", "HISS": "over 2.5", "r²SCAN": "over 2.5"}, "emitted_light_eV": {"HSE06": 3.37, "DD-r²SCAN": 3.8, "HISS": 3.79, "r²SCAN": 3.31}, "its_width_at_0_K_eV": {"HSE06": 0.62, "DD-r²SCAN": 0.64, "HISS": 0.65, "r²SCAN": 0.59}, "absorbed_light_that_frees_the_carrier_eV": {"HSE06": 5.0, "DD-r²SCAN": 5.64, "HISS": 5.77, "r²SCAN": 4.56}, "doubts_on_the_cross_section": "In HSE06 the capture releases over three times its relaxation energy, where one vibration gives far too little, and other routes usually take over.", "direct_multiphonon_cross_section_at_300_K_cm²": {"HSE06": "under 1e-24", "DD-r²SCAN": "under 1e-24", "HISS": "under 1e-24", "r²SCAN": "under 1e-24"}, "in_HSE06": {"coupling_eV_per_u½Å": 0.0042, "coupling_taken_at": "Li_Al–Ti_Al(-1)", "Sommerfeld_factor_at_300_K": 1.0}}, "hole_capture": {"reaction": "Li_Al–Ti_Al(-1) + h⁺ → Li_Al–Ti_Al(0)", "centre": "attractive", "energy_released_eV": {"HSE06": 1.33, "DD-r²SCAN": 1.87, "HISS": 1.8, "r²SCAN": 0.87}, "barrier_rests_on_an_extended_curve_in": "HSE06, DD-r²SCAN, HISS and r²SCAN", "barrier_on_the_curves_eV": {"r²SCAN": 0.08}, "Marcus's_barrier_eV": {"HSE06": 0.08, "DD-r²SCAN": 0.25, "HISS": 0.17, "r²SCAN": 0.02}, "emitted_light_eV": {"HSE06": 0.6, "DD-r²SCAN": 1.01, "HISS": 0.85, "r²SCAN": 0.34}, "its_width_at_0_K_eV": {"DD-r²SCAN": 0.55, "HISS": 0.6}, "absorbed_light_that_frees_the_carrier_eV": {"HSE06": 2.22, "DD-r²SCAN": 2.84, "HISS": 2.83, "r²SCAN": 1.6}, "doubts_on_the_cross_section": "A value over 2.7e-14 cm² passes what s-wave scattering allows at 300 K, so it only shows that the capture is very fast.", "direct_multiphonon_cross_section_at_300_K_cm²": {"HSE06": 1.8e-14, "DD-r²SCAN": 8.1e-16, "HISS": 6.7e-15, "r²SCAN": 6.9e-14}, "its_range_among_the_hybrids_in_decades": 1.3, "in_HSE06": {"coupling_eV_per_u½Å": 0.065, "coupling_taken_at": "Li_Al–Ti_Al(0)", "Sommerfeld_factor_at_300_K": 16.0, "coefficient_at_300_K_cm³_per_s": 1.7e-07, "cross_section_cm²": {"150 K": 3.2e-14, "450 K": 1.6e-14}, "its_activation_energy_near_300_K_eV": -0.01}}, "agreement_between_methods": {"the_level_lies": {"in the gap's lower half": "HSE06, DD-r²SCAN, HISS and r²SCAN"}, "the_lower_barrier_on_the_curves_is": {"the hole's": "HSE06, DD-r²SCAN, HISS and r²SCAN"}, "the_electron's_capture_is": {"inverted": "HSE06, DD-r²SCAN, HISS and r²SCAN"}, "the_hole's_capture_is": {"inverted": "HSE06, DD-r²SCAN, HISS and r²SCAN"}, "range_of_λ_among_the_hybrids_as_percent_of_its_mean": 19}, "atoms_in_HSE06": {"orbital_that_takes_the_carrier": "By Löwdin's projections at x = 0.5 and one k-point, which can make like atoms differ, it has 62% on N7 (mostly p), 6% on N6 (mostly p) and 6% on N5 (mostly p), and 3% on the half of the atoms that is furthest from the defect.", "bonds_and_near_distances_that_change_most_Å_from_0_to_-1": ["N7–Li1 2.347 → 2.033", "N1–Li1 2.014 → 2.113", "N7–Al3 1.889 → 1.817", "N7–Al2 1.889 → 1.823", "Al1–N7 1.888 → 1.822", "N5–Li1 1.937 → 2.002"], "columns": "atom | place at x = 0, in Å from the defect's middle | move to x = 1, in Å | moments at x = 0 and 1, in μB | Bader charges likewise", "nearest_atoms": ["Ti1 | -0.79 -0.46 -1.14 | 0.01 0.01 0.01 | 0.00 0.00 | 2.10 2.10", "Li1 | 0.79 0.46 1.14 | 0.02 0.01 0.23 | 0.02 0.00 | 0.87 0.87", "N1 | -0.91 -0.52 0.69 | -0.01 -0.01 -0.01 | 0.01 0.00 | -2.06 -2.05", "N2 | -2.38 0.47 -1.74 | 0.00 0.00 0.00 | 0.00 0.00 | -2.24 -2.25", "N3 | -0.79 -2.30 -1.74 | 0.00 0.00 0.00 | 0.00 0.00 | -2.24 -2.25", "N4 | 0.81 0.47 -1.71 | 0.01 0.00 -0.02 | 0.00 0.00 | -2.24 -2.25", "N5 | 2.42 -0.52 0.76 | 0.01 0.00 -0.02 | 0.03 0.00 | -2.42 -2.44", "N6 | 0.77 2.36 0.76 | 0.00 0.01 -0.02 | 0.03 0.00 | -2.42 -2.44", "N7 | 0.77 0.44 3.49 | -0.01 0.00 -0.08 | 0.66 0.00 | -1.83 -2.44", "Al1 | 2.38 -0.48 3.83 | -0.08 0.04 0.00 | 0.02 0.00 | 2.48 2.48", "Al2 | 0.77 2.30 3.83 | 0.00 -0.09 0.00 | 0.02 0.00 | 2.48 2.48", "Al3 | -0.84 -0.48 3.85 | 0.07 0.04 -0.01 | 0.03 0.00 | 2.48 2.48"]}, "curves_in_HSE06": {"columns": "x | Q in u½Å | the cell's energy in eV above its own minimum, of Li_Al–Ti_Al(0) | of Li_Al–Ti_Al(-1). Brackets mark a point that the curve leaves out, as one charge's electrons are changing their state there or before it, and a dash one that wasn't obtained.", "points": ["-2.18 | -2.54 | 2.593 | 5.982", "-1.58 | -1.85 | 1.393 | 4.124", "-1.03 | -1.20 | 0.596 | 2.647", "-0.50 | -0.58 | 0.141 | 1.502", "0.00 | 0.00 | 0.000 | 0.698", "0.25 | 0.29 | 0.035 | 0.402", "0.50 | 0.58 | 0.140 | 0.183", "0.75 | 0.87 | 0.310 | 0.047", "1.00 | 1.17 | 0.529 | 0.000", "1.43 | 1.67 | (0.836) | 0.154", "1.85 | 2.16 | – | 0.624", "2.24 | 2.61 | – | 1.433", "2.62 | 3.06 | – | 2.647"]}, "host_crystal": {"primitive_cell_Å": ["3.1071 0.0000 0.0000", "-1.5536 2.6908 0.0000", "0.0000 0.0000 4.9789"], "supercell_matrix": [[-4, 0, 0], [1, -2, 2], [2, 5, 0]], "nearest_image_Å": 12.4, "means_over_directions_in_r²SCAN": {"optical_permittivity": 4.24, "static_permittivity": 8.23, "mean_longitudinal_optical_phonon_meV": 113}, "masses_of_one_band_and_valley_in_HSE06": {"electron": {"density_of_states": 0.3, "harmonic_mean": 0.3}, "hole": {"density_of_states": 1.6, "harmonic_mean": 0.64}}}, "run_times": ["HSE06 relaxation and search for lower electronic states in our DFT code, 3 runs (160 atoms): 19 to 20 s each on one H100.", "HSE06 in our DFT code: both charges' relaxations, the points of both curves, and the searches for lower electronic states (160 atoms): 110 s on one H100.", "HSE06 relaxation of the perfect supercell, and band edges in the primitive cell, in our DFT code (160 atoms): 16 s on one H200.", "HSE06 electron–phonon couplings with the band edges in our DFT code (160 atoms): 120 s on one H100.", "DD-r²SCAN in our DFT code: both charges' relaxations, the points of both curves, and the searches for lower electronic states (160 atoms): 151 s on one H100.", "DD-r²SCAN relaxation of the perfect supercell, and band edges in the primitive cell, in our DFT code (160 atoms): 17 s on one H200.", "HISS in our DFT code: both charges' relaxations, the points of both curves, and the searches for lower electronic states (160 atoms): 273 s on one H100.", "HISS relaxation of the perfect supercell, and band edges in the primitive cell, in our DFT code (160 atoms): 34 s on one H200.", "r²SCAN in our DFT code: both charges' relaxations, the points of both curves, and the searches for lower electronic states (160 atoms): 542 s on 32 vCPUs (Intel Xeon Platinum 8488C).", "r²SCAN relaxation of the perfect supercell, and band edges in the primitive cell, in our DFT code (160 atoms): 12 s on one H200."]}